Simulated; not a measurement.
{"formula": "Sm2Mn12P7", "space_group": "P-6", "property": "surface energy and work function", "of": {"face": "(1 1 -2 0)", "terminations": ["Sm (out of Sm2P), with P at 0.78 Å beneath it as cut", "Mn, with SmP (out of Sm2P) at 0.20 Å and Mn at 0.35 Å beneath it as cut"]}, "method": {"name": "r²SCAN on a slab", "program": "our DFT code", "known_error": "In our r²SCAN tests on four faces of Fe and Ni, work functions were 0.25 to 1.0 eV too low, and Fe's mean surface energy matched measurement; other magnets' are untested."}, "notes": ["The slab was started in the crystal's magnetic order, and no other was tried at the face.", "The surface stress is rough: in our test on one face of a metal, it went from 0.8 to 1.9 N/m with the mesh and the thickness.", "The moments are sizes, for each element's outermost atoms, however deep those lie. Each is within a sphere whose radius is about 0.4 of its atom's shortest bond, so a change in that bond at the face changes the value by that alone.", "The cut isn't flat, but goes round some atoms.", "The cut breaks 17.6 Sm–Mn (3.15 to 3.35 Å), 16.0 Mn–P (2.30 to 2.68 Å), 14.4 Mn–Mn (2.69 to 2.82 Å) and 6.4 Sm–P (2.93 to 2.94 Å) bonds per nm², for the two new faces together.", "The slab's two sides differ, so its energy and stress are their means, and any pair of numbers is in the order of the terminations.", "The slab is bare and stoichiometric. A learned potential (PET-OMat) chose its cut and starting positions, from which r²SCAN relaxed it, with its middle held. A reconstruction may have been missed, and no other thickness was tried.", "The remaining notes are on the crystal's structure and ground state.", "Sm is calculated as trivalent, with its 4f electrons held in the core, so their moment and levels are left out. Its PAW file is pslibrary's, regenerated with an added f projector that was set by agreement with VASP.", "r²SCAN can give a metal moments that are too large, or that the real one lacks, and can choose the wrong order.", "r²SCAN's large moments on Mn made several metals' volumes over 5% too large in our tests."], "caution": "The crystal's structure or ground state is in some doubt; see the notes after the results.", "structure": {"cell": {"a": 9.708, "c": 3.717}, "sites": [["Sm", "1a", 0, 0, 0], ["Sm", "1d", "1/3", "2/3", 0.5], ["Mn", "3j", 0.0978, 0.3821, 0], ["Mn", "3j", 0.3929, 0.217, 0], ["Mn", "3k", 0.05, 0.7635, 0.5], ["Mn", "3k", 0.5377, 0.106, 0.5], ["P", "1e", "2/3", "1/3", 0], ["P", "3j", 0.0805, 0.6213, 0], ["P", "3k", 0.2518, 0.0447, 0.5]], "relaxed_in": "r²SCAN", "starting_structure": "a calculated one from the Materials Project", "slab": {"atoms": 84, "thickness_A": 19.5, "surface_cell": {"a": 3.72, "b": 16.78, "gamma": 90.0}}}, "values": {"mean_surface_energy_J_per_m2": 1.54, "work_function_eV": [3.03, 3.16], "mean_tensile_surface_stress_averaged_over_directions_N_per_m": 0.2, "outer_atoms_move_out_from_slab_middle_A": [{"Sm": -0.15}, {"Mn": -0.04}], "moment_within_spheres_of_topmost_atoms_μB": [{"Mn": 3.49}, {"Mn": 3.65}], "their_moment_within_spheres_in_the_crystal_μB": [{"Mn": 3.0}, {"Mn": 2.87}]}, "ground_state": {"method": "r²SCAN", "program": "our DFT code", "energy_above_hull_meV_per_atom": 0, "magnetic_order_without_4f_moments": "antiferromagnetic"}, "notes_on_the_results": {"notes": ["Another cut of this face gives 1.52 J/m², as the mean of its two sides.", "The remaining notes are on the crystal's structure and ground state.", "A non-collinear magnetic order, of which none was calculated, is likely to be lower.", "In its magnetic order, a distortion strains the crystal by up to 0.2% and shifts atoms by up to 0.04 Å, which is averaged out in the structure that is given."]}, "run_times": {"this_property": ["The learned potential PET-OMat, first guess at the structure, which DFT may not use (42 atoms): 11 s on 4 vCPUs (Intel Xeon).", "The learned potential PET-OMat, screening and relaxations of candidate slabs, 3 runs (at most 96 atoms): from 54 s (1 face) to 4.0 min (4 faces) on 16 vCPUs (AMD EPYC), summing to 6.0 min.", "Our DFT code, r²SCAN relaxation in a fixed cell, 4 runs (spin-polarised, cell with vacuum): from 4.7 min (42 atoms, 40 k-points, 6 steps) to 26 min (84 atoms, 30 k-points, 5 steps) on 16 vCPUs, summing to 63 min.", "Our DFT code, r²SCAN relaxation in a fixed cell (84 atoms, 20 k-points, spin-polarised, cell with vacuum, 6 steps): 16 min on 32 vCPUs (Intel Xeon).", "Our DFT code, r²SCAN single point, 7 runs (spin-polarised): from 6.0 min (42 atoms, 90 k-points, cell with vacuum) to 27 min (84 atoms, 60 k-points, cell with vacuum) on 16 vCPUs (Intel Xeon), summing to 90 min.", "Our DFT code, r²SCAN single point (84 atoms, 60 k-points, spin-polarised, cell with vacuum): 16 min on 32 vCPUs (Intel Xeon).", "Together these used 59 vCPU-hours.", "These runs were for 5 cuts of its faces together."]}}